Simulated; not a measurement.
{"formula": "K2ZrSi3O9", "space_group": "P6_3/m", "property": "lattice thermal conductivity", "of": {"temperature_K": 300}, "method": {"name": "harmonic phonons by finite displacements in r²SCAN", "program": "Our DFT code for the forces and phonopy 4.13 for the interpolation, with our own scripts for the force constants and sums", "known_error": "In our tests of r²SCAN, 11 of 136 crystals with a measured structure had an imaginary mode, and in 7 crystals whose lowest mode was at 20i to 73i cm⁻¹, VASP's lay within 9 cm⁻¹ of it."}, "notes": ["The remaining notes are on the crystal's structure and ground state.", "The gap in r²SCAN is typically 20 to 30% too narrow, by our tests."], "caution": "Some of these results are doubtful; see the notes after them.", "values": {"conductivity_W_per_m_K": null}, "structure": {"cell": {"a": 6.927, "c": 10.242}, "sites": [["K", "4f", "1/3", "2/3", 0.0547], ["Zr", "2b", 0, 0, 0], ["Si", "6h", 0.3859, 0.1241, 0.25], ["O", "6h", 0.4841, 0.3949, 0.25], ["O", "12i", 0.0161, 0.7611, 0.6167]], "relaxed_in": "r²SCAN", "starting_structure": "a measured one from the Crystallography Open Database"}, "ground_state": {"method": "r²SCAN", "program": "our DFT code", "energy_above_hull_meV_per_atom": 0, "magnetic_order": "none"}, "notes_on_the_results": {"notes": ["No conductivity was calculated, since the Boltzmann equation needs every phonon to be real.", "There are imaginary modes at 1 of the 4 wavevectors that were calculated. The lowest calculated mode is 26i cm⁻¹ at M. It has 67% of its kinetic energy on O and 23% on Zr. O moves furthest. So the crystal would distort at 0 K, unless zero-point motion prevents it. Heat can make such a structure stable, which harmonic phonons can't show."]}, "run_times": {"this_property": ["Our DFT code, r²SCAN single point (30 atoms, 48 k-points): 24 s on 4 vCPUs (AMD EPYC).", "Our DFT code, r²SCAN single point, 76 runs: from 13 s (30 atoms, 48 k-points) to 47 s (60 atoms, 24 k-points) on 16 vCPUs, summing to 36 min.", "Our DFT code, r²SCAN DFPT permittivity and Born charges with their ground state (30 atoms, 48 k-points, further k-points of its own for the field's response): 18 s on 16 vCPUs (AMD EPYC).", "phonopy, phonon spectrum and thermal properties from given force constants (30 atoms): 9 s on 4 vCPUs (AMD EPYC).", "phonopy, phonon density of states from given force constants (30 atoms): 4 s on 4 vCPUs (AMD EPYC).", "Together these used 9.7 vCPU-hours."]}}